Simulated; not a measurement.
{"formula": "Ga2TeS2", "space_group": "I4_1md", "property": "large polarons", "method": {"name": "r²SCAN+rVV10, by Fröhlich's model and Feynman's solution of it, from the band masses, the Born charges and the vibrations at Γ, with the response to a field in r²SCAN", "program": "dft", "known_error": "In our tests on six simple semiconductors and halides, the electrons' coupling lay within 20% of the value that follows from measurements in five (listed by Devreese, arXiv:cond-mat/0004497) and was half of it in CuCl (whose measured phonon we took from memory), and holes, edges of d or f bands and compounds of Pb, Bi or Po weren't tested."}, "notes": ["Spin–orbit coupling is left out. Where the edge is made of the p, d or f levels of Te, it can change a mass severalfold, and the other values change with the mass.", "Masses are in electron masses, at the polar phonons' energy from each band edge, and α is the Fröhlich coupling. The model leaves out short-range forces, which can trap a carrier whatever its α.", "Here k is in the reciprocal vectors of the cell that is given.", "The remaining notes are on the crystal's structure and ground state.", "The gap in r²SCAN+rVV10 is typically 20 to 30% too narrow, by our tests.", "With spin–orbit coupling a gap in r²SCAN+rVV10 is usually too narrow, so it needn't be nearer the real one than the gap without."], "values": {"electron_frohlich_coupling": 0.668, "electron_polaron_binding_meV": 21, "electron_polaron_mass_m_e": 0.45, "hole_frohlich_coupling": null, "hole_polaron_binding_meV": null, "hole_polaron_mass_m_e": null, "mean_longitudinal_polar_phonon_meV": 32}, "structure": {"cell": {"a": 7.079, "c": 10.12}, "sites": [["Ga", "8b", 0, 0.2222, 0], ["Te", "4a", 0, 0, 0.5883], ["S", "8b", 0, 0.2578, 0.2247]], "relaxed_in": "r²SCAN+rVV10", "starting_structure": "a calculated one from the Materials Project"}, "ground_state": {"method": "r²SCAN+rVV10", "program": "dft", "energy_above_hull_meV_per_atom": 0, "magnetic_order": "none"}, "notes_on_the_results": {"notes": ["ε∞ is 6.02 and ε₀ is 8.57, and 1/ε∞ − 1/ε₀, as a mean over directions, is 0.0489. The longitudinal polar modes that screen most lie between 14 and 46 meV. One mean stands for them only roughly.", "Electrons, at the zone-boundary point k = (0.5, 0, 0.5): the conductivity mass is 0.40, and α uses ⟨√m⟩² = 0.41. Summed over the polar modes, α is 0.67, and with a mean phonon of 32 meV the length √(ħ/2mω) is 17.1 Å. The polaron is bound by 21.5 meV, and its mass is 0.45. Another valley, 0.10 eV further from the gap, is left out.", "Holes, at a point near k = (0.33, 0.33, 0): the conductivity mass is 1.9, and α uses ⟨√m⟩² = 2.2. Summed over the polar modes, α is 1.53, and with a mean phonon of 32 meV the length √(ħ/2mω) is 7.4 Å. The polaron is bound by 49.9 meV, and its mass is 2.7. With the band's anisotropy, the coupling is taken to add to the polaron's mass as α = 1.85 would in a round band. By direction and band, the masses run from about 0.91 to 4.1 or more, so one mass stands for them only roughly. None of these numbers for the holes counts as a value, since in r²SCAN+rVV10 another valley, or a flat stretch of the band, lies within 0.05 eV of their edge, and the model leaves that out."]}, "run_times": {"this_property": ["r²SCAN+rVV10 finite-difference Γ-point phonons with their ground state (10 atoms, 75 k-points): 2.1 min on 16 vCPUs (AMD EPYC).", "r²SCAN DFPT permittivity and Born charges with their ground state (10 atoms, 75 k-points, 144-point k-mesh for the field's response in a reduced basis): 1.9 min on 16 vCPUs (AMD EPYC).", "r²SCAN+rVV10 single point with band energies, 2 runs (10 atoms, 75 k-points): 10 s (bands at 91 k-points) and 32 s (bands at 105 k-points) on 16 vCPUs.", "r²SCAN+rVV10 single point with band energies, 2 runs (10 atoms, 75 k-points, bands at 3 k-points): 8 to 13 s each on 4 vCPUs (AMD EPYC).", "Together these used 76 vCPU-minutes."]}}